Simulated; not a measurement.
{"formula": "Gd3Cu4Ge4", "space_group": "Immm", "property": "Bader charges", "method": {"name": "r²SCAN, with Bader's analysis of the density", "program": "our DFT code", "known_error": "In our tests on over 100 crystals, our DFT code's and VASP's mean charges of an element differed by 0.01 e in the median, and by about 0.3 e at most, in perchlorates, where our DFT code's match a calculation with all the electrons."}, "notes": ["Sites are numbered by element in the order of the structure's list, and are given only where an element's atoms differ by 0.05 e or more.", "A Bader charge is not an oxidation state: in a salt it's usually smaller, and in an alloy it also counts how the atoms share the space.", "Our own script averages the atoms' charges, and gives any maximum of the density on a bond between two like atoms of a non-metal or metalloid to those atoms.", "Electrons between the atoms, as in an electride, count as an atom's unless the density has a maximum there.", "The remaining notes are on the crystal's structure and ground state.", "r²SCAN can choose the wrong magnetic order in a metal."], "caution": "The crystal's structure or ground state is in some doubt; see the notes after the results.", "structure": {"cell": {"a": 4.225, "b": 6.637, "c": 13.991}, "sites": [["Gd", "2a", 0, 0, 0], ["Gd", "4j", 0.5, 0, 0.3682], ["Cu", "8l", 0, 0.3128, 0.3326], ["Ge", "4h", 0, 0.1889, 0.5], ["Ge", "4i", 0, 0, 0.2165]], "relaxed_in": "r²SCAN", "starting_structure": "a calculated one from the Materials Project"}, "values": {"mean_charges_e": {"Gd": 1.53, "Cu": -0.22, "Ge": -0.92}, "charges_of_unlike_sites_e": {"Ge1": -1.07, "Ge2": -0.77}, "mean_basin_volumes_Å3": {"Gd": 17.2, "Cu": 14.7, "Ge": 21.5}}, "ground_state": {"method": "r²SCAN", "program": "our DFT code", "energy_above_hull_meV_per_atom": 0, "magnetic_order": "antiferromagnetic", "kind_of_order_is_decided_in_this_method": false}, "notes_on_the_results": {"notes": ["The remaining notes are on the crystal's structure and ground state.", "The magnetic order is undecided, since the lowest states are too close to rank with confidence."]}, "run_times": {"this_property": ["Our DFT code, r²SCAN single point with Bader charges (22 atoms, 240 k-points, spin-polarised): 2.3 min on 16 vCPUs (AMD EPYC)."]}}